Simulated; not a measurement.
{"formula": "TiAs", "space_group": "P6_3/mmc", "property": "surface energy and work function", "of": {"face": "(1 0 -1 1)", "terminations": ["As, with Ti at 0.23 Å beneath it as cut", "Ti, with As at 1.17 Å beneath it as cut"]}, "method": {"name": "r²SCAN on a slab", "program": "dft", "known_error": "In our r²SCAN tests, work functions were 0.2 eV too low on average and up to 0.7 (37 faces of 16 crystals), and five elements' mean surface energies within 21% of measurement; compounds' are untested."}, "notes": ["The surface stress is rough: in our test on one face of a metal, it went from 0.8 to 1.9 N/m with the mesh and the thickness.", "The cut breaks 20.0 Ti–As (2.60 Å) and 4.0 Ti–Ti (3.02 Å) bonds per nm², for the two new faces together.", "The slab's two sides differ, so its energy and stress are their means, and any pair of numbers is in the order of the terminations.", "The slab is bare and stoichiometric. A learned potential (PET-OMat) chose its cut and starting positions, from which r²SCAN relaxed it, with its middle held. A reconstruction may have been missed, and no other thickness was tried."], "values": {"mean_surface_energy_J_per_m2": 1.65, "work_function_eV": [4.7, 3.08], "mean_tensile_surface_stress_averaged_over_directions_N_per_m": 0.4, "outer_atoms_move_out_from_slab_middle_A": [{"As": -0.02}, {"Ti": -0.3}]}, "structure": {"cell": {"a": 3.672, "c": 6.039}, "sites": [["Ti", "2a", 0, 0, 0], ["As", "2c", "1/3", "2/3", 0.25]], "relaxed_in": "r²SCAN", "starting_structure": "a calculated one from the Materials Project", "slab": {"atoms": 24, "thickness_A": 16.9, "surface_cell": {"a": 3.67, "b": 7.07, "gamma": 74.9}}}, "ground_state": {"method": "r²SCAN", "program": "dft", "energy_above_hull_meV_per_atom": 7, "magnetic_order": "none"}, "notes_on_the_results": {"notes": ["Another cut of this face gives 1.52 J/m².", "The remaining notes are on the crystal's structure and ground state.", "The crystal lies 7 meV per atom above another structure of this formula, one from the Materials Project in space group P6_3/mmc too but with its atoms arranged differently."]}, "run_times": {"this_property": ["The learned potential PET-OMat, first guess at the structure, which DFT may not use (4 atoms): 11 s on 4 vCPUs (AMD EPYC).", "The learned potential PET-OMat, screening and relaxations of candidate slabs, 3 runs (at most 112 atoms): from 24 s (1 face) to 87 s (13 faces) on 16 vCPUs (Intel Xeon), summing to 2.4 min.", "r²SCAN relaxation in a fixed cell, 2 runs (cell with vacuum): 20 s (20 atoms, 60 k-points, 4 steps) and 97 s (48 atoms, 30 k-points, 6 steps) on 16 vCPUs (Intel Xeon).", "r²SCAN single point, 3 runs: from 19 s (4 atoms, 2,835 k-points) to 2.5 min (20 atoms, 135 k-points, cell with vacuum) on 4 vCPUs, summing to 3.7 min.", "r²SCAN single point, 2 runs: 27 s (8 atoms, 1,485 k-points) and 1.9 min (48 atoms, 64 k-points, cell with vacuum) on 16 vCPUs (AMD EPYC).", "r²SCAN relaxation in a fixed cell, 2 runs (24 atoms, 60 k-points, cell with vacuum, 4 steps): 43 to 89 s each on 16 vCPUs (Intel Xeon).", "r²SCAN single point, 2 runs (24 atoms, cell with vacuum): 55 s (135 k-points) and 2.2 min (120 k-points) on 16 vCPUs (Intel Xeon).", "r²SCAN single point (4 atoms, 2,880 k-points): 50 s on 4 vCPUs (Intel Xeon).", "Together these used 3.5 vCPU-hours.", "These runs were for 4 cuts of its faces together."]}}